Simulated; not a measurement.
{"series": "Al(N(CH3)2)2(Me-amd)* (Me-amd is N,N'-dimethylacetamidinate, C4H9N2), on the clean faces of conductors", "what_changes": "the face", "about": "These values are gathered from the members' own records, and the series may have further members that aren't given here. A pair of members is compared in the methods that have both. The methods disagree on it if two put it in opposite orders, each by more than any stated margin, and it's otherwise too close to tell if one is within that margin. Signs are counted likewise. A percentage is null where the mean size is within the margin. Agreement between methods doesn't show that they're right.", "quantities": [{"quantity": "the energy of Al(N(CH3)2)2(Me-amd)(g) → Al(N(CH3)2)2(Me-amd)*, in eV", "methods_and_checks": ["Plane-wave PAW DFT. rev-vdW-DF2 made the structures and vibrations, from starts that learned potentials proposed, and r²SCAN+rVV10, optB88-vdW and RPBE are single points on those structures. optB88-vdW is close kin to rev-vdW-DF2, so their agreement shows little, and RPBE has no dispersion, so it binds large fragments too weakly. A star marks what is adsorbed. Each fragment is alone in its cell on a clean face, where a film that grows is crowded and rough. Energies are electronic, with no zero-point energy unless they say so. Against 9 binding energies of H, O and small molecules on Ru, Rh and Ir, derived from measurements, the mean absolute error was 0.33 eV (29% of the mean size) in rev-vdW-DF2, 0.49 (43%) in r²SCAN+rVV10, 0.33 (29%) in optB88-vdW and 0.29 (25%) in RPBE. In rev-vdW-DF2, all of them were too strong. RPBE's error is mostly that of NH₃ and two alkanes, which it binds too weakly or not at all. In rev-vdW-DF2, 7 differences between them of over 0.2 eV (0.61 on average) were 25% off, and 100% had the right sign. So rev-vdW-DF2 missed our pass mark (0.2 eV and 25%, with differences under 50% off and 85% right in sign). Trends between faces are barely tested. No measured case had a halogen, a precursor or a large ligand, or was on Mo or a compound. In all 26 whole reactions that were checked against tabulated enthalpies (of metal halides, carbonyls and RuO₄), all four methods put the way from the gaseous precursor to the film too far uphill, by a mean 1.6 to 1.9 eV a molecule (47% to 57% of the mean size). Their spread doesn't show this error, and how it's shared among the steps is unknown."], "members": [{"member": "Al₃Sc(111)", "rev-vdW-DF2": -1.83, "r²SCAN+rVV10": -1.92, "optB88-vdW": -1.94, "RPBE": 0.07}, {"member": "CoAl(110)", "rev-vdW-DF2": -2.21, "r²SCAN+rVV10": -2.47, "optB88-vdW": -2.26, "RPBE": 0.31}, {"member": "IrAl(110)", "rev-vdW-DF2": -2.84, "r²SCAN+rVV10": -3.13, "optB88-vdW": -3.02, "RPBE": -0.43}, {"member": "NiAl(100)", "rev-vdW-DF2": -4.03, "r²SCAN+rVV10": -4.37, "optB88-vdW": -4.16, "RPBE": -1.56}, {"member": "NiAl(110)", "rev-vdW-DF2": -2.31, "r²SCAN+rVV10": -2.55, "optB88-vdW": -2.44, "RPBE": 0.03}, {"member": "Ni₂Al₃(10-11)", "rev-vdW-DF2": -3.2, "r²SCAN+rVV10": -3.42, "optB88-vdW": -3.33, "RPBE": -0.77}, {"member": "RhAl(110)", "rev-vdW-DF2": -2.56, "r²SCAN+rVV10": -2.87, "optB88-vdW": -2.71, "RPBE": -0.14}, {"member": "RuAl(100)", "rev-vdW-DF2": -2.89, "r²SCAN+rVV10": -3.02, "optB88-vdW": -3.0, "RPBE": -0.66}, {"member": "RuAl(110)", "rev-vdW-DF2": -2.69, "r²SCAN+rVV10": -3.04, "optB88-vdW": -2.65, "RPBE": 0.11}, {"member": "η₂-CuAl(001)", "rev-vdW-DF2": -3.05, "r²SCAN+rVV10": -3.36, "optB88-vdW": -3.19, "RPBE": -0.88}, {"member": "θ-CuAl₂(001)", "rev-vdW-DF2": -2.57, "r²SCAN+rVV10": -2.87, "optB88-vdW": -2.68, "RPBE": -0.07}, {"member": "θ-CuAl₂(101)", "rev-vdW-DF2": -2.24, "r²SCAN+rVV10": -2.54, "optB88-vdW": -2.37, "RPBE": -0.13}], "agreement": {"margin": 0.05, "all methods but RPBE": {"on_each_member's_sign": {"agree": 12, "disagree": 0}, "on_each_pair's_order": {"agree": 59, "disagree": 1, "too_close_to_tell": 6}}, "all methods": {"on_each_member's_sign": {"agree": 8, "disagree": 3, "too_close_to_tell": 1}, "on_each_pair's_order": {"agree": 51, "disagree": 9, "too_close_to_tell": 6}}, "r²SCAN+rVV10 against rev-vdW-DF2": {"on_each_member's_sign": {"agree": 12, "disagree": 0}, "on_each_pair's_order": {"agree": 61, "disagree": 0, "too_close_to_tell": 5}, "mean_difference": -0.262, "mean_absolute_difference_as_percent_of_the_mean_size": 9.7, "mean_absolute_difference_in_changes_between_members_as_percent_of_their_mean_size": 13.7}, "optB88-vdW against rev-vdW-DF2": {"on_each_member's_sign": {"agree": 12, "disagree": 0}, "on_each_pair's_order": {"agree": 61, "disagree": 1, "too_close_to_tell": 4}, "mean_difference": -0.111, "mean_absolute_difference_as_percent_of_the_mean_size": 4.3, "mean_absolute_difference_in_changes_between_members_as_percent_of_their_mean_size": 8.7}, "RPBE against rev-vdW-DF2": {"on_each_member's_sign": {"agree": 8, "disagree": 3, "too_close_to_tell": 1}, "on_each_pair's_order": {"agree": 52, "disagree": 8, "too_close_to_tell": 6}, "mean_difference": 2.36, "mean_absolute_difference_as_percent_of_the_mean_size": 87.3, "mean_absolute_difference_in_changes_between_members_as_percent_of_their_mean_size": 40.8}}}]}